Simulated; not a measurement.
{"formula": "AlTaVO6", "space_group": "P4_2nm", "property": "magnetic ordering temperature, exchange couplings and magnons", "method": {"name": "r²SCAN+U (U = 1 eV on V) fit to collinear orders' energies, with a classical Monte Carlo", "program": "The DFT code and UppASD 6.0.2", "known_error": "On oxides and fluorides with a U it was mostly too low, and came within a quarter of the measured ordering temperature for 7 of 9 in our first test but only 1 of 11 in a second, where it gave 0.1 to 2 times the measured one, and it was far too high for a ferromagnetic iodide."}, "notes": ["These values belong to the calculated collinear order, which may well not be the real one, and another order would have others.", "The couplings are from the energies of collinear orders, with the relaxed crystal held. 14 runs were made, in cells of up to 36 atoms. The k-meshes have 24 to 75 points.", "The model leaves out anisotropy, which can hold a collinear order against a small gain.", "The Curie–Weiss temperature is much rougher than an ordering temperature, and can have the wrong sign where couplings compete.", "A coupling's neighbours are the number of such pairs that an atom of its first site has, on average.", "With the same couplings, quantum spins S would have mean-field and Curie–Weiss temperatures (S + 1)/S times as large as these classical ones.", "With a U the couplings and magnons may still be too strong. Classical spins order too low, which can hide that in the temperature.", "The values leave out spin–orbit coupling.", "The remaining notes are on the crystal's structure and ground state.", "r²SCAN+U can choose the wrong magnetic order, or give one to a crystal that really has none.", "A U can give moments to a compound with one d electron that really has none, as it does the metal SrVO₃, and VO₂, whose ions really pair."], "caution": "Some of these results are doubtful; see the notes after them.", "values": {"neel_temperature_K": null, "mean_field_temperature_K": null, "curie_weiss_temperature_K": -5.8, "model_keeps_the_order": false, "magnon_bandwidth_meV": null, "mean_spins_with_what_they_induce_μB": {"V": 1.0}, "chief_couplings": [{"pair": "V–V", "distance_Å": 4.53, "neighbours": 4, "spins": "parallel", "J_meV": 0.05}, {"pair": "V–V", "distance_Å": 5.47, "neighbours": 4, "spins": "opposed", "J_meV": -0.35}, {"pair": "V–V", "distance_Å": 5.47, "neighbours": 4, "spins": "opposed", "J_meV": 0.06}, {"pair": "V–V", "distance_Å": 6.4, "neighbours": 2, "spins": "parallel", "J_meV": -0.25}, {"pair": "V–V", "distance_Å": 8.88, "neighbours": 2, "spins": "parallel", "J_meV": -0.03}]}, "structure": {"cell": {"a": 4.528, "c": 8.878}, "sites": [["Al", "2a", 0, 0, 0], ["Ta", "2a", 0, 0, 0.3383], ["V", "2a", 0, 0, 0.67], ["O", "4c", 0.1907, 0.1907, 0.8363], ["O", "4c", 0.2019, 0.2019, 0.1619], ["O", "4c", 0.2039, 0.2039, 0.4996]], "relaxed_in": "r²SCAN+U (U = 1 eV on V)", "starting_structure": "a calculated one from the Alexandria database"}, "ground_state": {"method": "r²SCAN+U", "program": "dft", "energy_above_hull_meV_per_atom": 24, "magnetic_order": "antiferromagnetic"}, "notes_on_the_results": {"notes": ["They are fitted to E = −Σ J e·e over pairs of unit vectors, so a positive J favours parallel spins. There are 5 couplings, out to 8.9 Å, which take in those of longer bonds. The fit has no separate term for 3 bonds within that reach. The fit misses the energies by 0.00 meV per spin, where those energies span 1.6 meV per spin. One of the orders lies 0.10 meV per spin below the calculated order.", "All of one atom's couplings add up to: V +0.78 meV. In such a sum each counts as positive where it favours this order. In the model, parallel spins lie 1.1 meV per spin above this order, with the structure held.", "Cooled in UppASD, the model ends in a spiral or canted state, 0.17 meV per spin below this order. That gain is 30.2% of the cooled state's energy. In that state the V–V pairs at 5.47 Å that are opposed in this order have a mean cosine of 0.00, and the V–V pairs at 6.40 Å that are parallel in this order have a mean cosine of −0.03.", "In a classical Monte Carlo (UppASD) the cooled state orders at 1.6 K, against 4.3 K in mean field. Since that state isn't the collinear order that was calculated, neither of its temperatures is given as a value."]}, "run_times": {"this_property": ["r²SCAN+U single point, 9 runs (spin-polarised): from 19 s (18 atoms, 75 k-points) to 50 s (36 atoms, 36 k-points) on 4 vCPUs (AMD EPYC), summing to 6.2 min.", "r²SCAN+U single point, 5 runs (36 atoms, spin-polarised): from 17 s (36 k-points) to 24 s (24 k-points) on 16 vCPUs (AMD EPYC), summing to 1.8 min.", "UppASD, classical Heisenberg Monte Carlo temperature scan with the model's ground state (2 spins and 16 couplings per cell, supercells of some thousands of spins): 27 s on 16 vCPUs (AMD EPYC).", "Together these used 60 vCPU-minutes."]}}